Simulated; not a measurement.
{"formula": "CsLaGeI6", "space_group": "P312", "property": "band gap", "method": {"name": "HSE06, without phonons or spin–orbit coupling, but for the values that name the coupling", "program": "dft", "known_error": "In our tests on 31 oxides and halides of Zn, Cd, Ga, In, Ge, Sn or Sb, HSE06's gap was nearly always narrower than the measured one, by 0.55 eV on average."}, "notes": ["HSE06's band edges were sought on its k-mesh, at points where the ground state's bands lie at or near their edges, and where its own levels pointed to a narrower gap. So a place that symmetry doesn't fix is usually taken from those bands, and is only rough.", "The change that spin–orbit coupling makes to the gap is from HSE06 made self-consistent with it.", "Coordinates of k are in the reciprocal axes of the conventional cell."], "structure": {"cell": {"a": 8.039, "c": 7.888}, "sites": [["Cs", "1a", 0, 0, 0], ["La", "1d", "1/3", "2/3", 0.5], ["Ge", "1f", "2/3", "1/3", 0.5], ["I", "6l", 0.3902, 0.0155, 0.7286]], "relaxed_in": "r²SCAN+rVV10", "starting_structure": "a calculated one from the Alexandria database"}, "values": {"band_gap_eV": 3.58, "gap_type": "indirect, but nearly direct", "valence_top_at": "near k = (0.33, 0.33, 0.38)", "conduction_bottom_at": "near k = (0.33, 0.33, 0.24)", "least_direct_gap_eV": 3.59, "least_direct_gap_at": "near k = (0.33, 0.33, 0.29)", "band_gap_with_spin_orbit_eV": 3.4, "least_direct_gap_with_spin_orbit_eV": 3.42}, "ground_state": {"method": "r²SCAN+rVV10", "program": "dft", "energy_above_hull_meV_per_atom": 74, "band_gap_eV": 3.03, "band_gap_with_spin_orbit_eV": 2.89, "magnetic_order": "none"}, "notes_on_the_results": {"notes": ["At their nearest, the two edges' k-points lie 0.11 Å⁻¹ apart."]}, "run_times": {"this_property": ["HSE06 single point with band energies, 2 runs (9 atoms): 32 s (12 k-points, bands at 4 k-points) and 77 s (3×3×3 k-mesh, bands at 6 k-points) on 16 vCPUs (Intel Xeon).", "HSE06+SOC single point with band energies (9 atoms, 12 k-points, bands at 4 k-points): 3.5 min on 32 vCPUs (Intel Xeon).", "Together these used 2.4 vCPU-hours."]}}